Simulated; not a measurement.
{"formula": "C30H26Co3O16", "space_group": "P-1", "property": "Bader charges", "method": {"name": "r²SCAN+rVV10, with Bader's analysis of the density", "program": "our DFT code", "known_error": "In our tests on over 100 crystals, our DFT code's and VASP's mean charges of an element differed by 0.01 e in the median, and by about 0.3 e at most, in perchlorates, where our DFT code's match a calculation with all the electrons."}, "notes": ["Sites are numbered by element in the order of the structure's list, and are given only where an element's atoms differ by 0.05 e or more.", "A Bader charge is not an oxidation state: in a salt it's usually smaller, and in an alloy it also counts how the atoms share the space.", "Our own script averages the atoms' charges, and gives any maximum of the density on a bond between two like atoms of a non-metal or metalloid to those atoms.", "The remaining notes are on the crystal's structure and ground state.", "Without a U, the gap in r²SCAN+rVV10 of a compound with moments on an open d shell can be several times too narrow.", "r²SCAN+rVV10 can choose the wrong magnetic order, or give one to a crystal that really has none."], "caution": "The crystal's structure or ground state is in some doubt; see the notes after the results.", "structure": {"cell": {"a": 6.53, "b": 10.073, "c": 12.24, "alpha": 74.55, "beta": 75.76, "gamma": 86.04}, "sites": [["Co", "1a", 0, 0, 0], ["Co", "2i", 0.4833, 0.0905, 0.0814], ["H", "2i", 0.1144, 0.6275, 0.4929], ["H", "2i", 0.1055, 0.1267, 0.1756], ["H", "2i", 0.1131, 0.2973, 0.3394], ["H", "2i", 0.2003, 0.3669, 0.0553], ["H", "2i", 0.2022, 0.0201, 0.27], ["H", "2i", 0.2562, 0.8834, 0.1136], ["H", "2i", 0.3073, 0.5543, 0.1228], ["H", "2i", 0.2778, 0.2212, 0.92], ["H", "2i", 0.3225, 0.4283, 0.6669], ["H", "2i", 0.4322, 0.6095, 0.7428], ["H", "2i", 0.4298, 0.1567, 0.3628], ["H", "2i", 0.5088, 0.2744, 0.875], ["H", "2i", 0.5111, 0.0787, 0.5599], ["C", "2i", 0.0005, 0.5755, 0.2332], ["C", "2i", 0.0233, 0.3083, 0.5179], ["C", "2i", 0.0738, 0.6831, 0.2763], ["C", "2i", 0.0699, 0.2666, 0.6273], ["C", "2i", 0.0859, 0.4123, 0.1154], ["C", "2i", 0.1227, 0.6343, 0.8467], ["C", "2i", 0.1459, 0.5177, 0.1536], ["C", "2i", 0.1517, 0.2675, 0.4237], ["C", "2i", 0.1887, 0.7482, 0.8882], ["C", "2i", 0.2081, 0.4722, 0.7285], ["C", "2i", 0.2443, 0.1804, 0.6423], ["C", "2i", 0.2701, 0.5744, 0.77], ["C", "2i", 0.2759, 0.118, 0.7618], ["C", "2i", 0.3304, 0.1871, 0.4373], ["C", "2i", 0.3759, 0.1439, 0.5463], ["O", "2i", 0.046, 0.8329, 0.9189], ["O", "2i", 0.1285, 0.1413, 0.8453], ["O", "2i", 0.2198, 0.1114, 0.2179], ["O", "2i", 0.2593, 0.7219, 0.2444], ["O", "2i", 0.2841, 0.9618, 0.046], ["O", "2i", 0.3794, 0.7533, 0.8886], ["O", "2i", 0.3939, 0.2512, 0.9449], ["O", "2i", 0.4367, 0.0464, 0.774]], "relaxed_in": "r²SCAN+rVV10", "starting_structure": "a measured one from the Crystallography Open Database"}, "values": {"mean_charges_e": {"Co": 1.44, "H": 0.29, "C": 0.27, "O": -1.24}, "charges_of_unlike_sites_e": {"H1": 0.06, "H2": 0.64, "H3": 0.09, "H4": 0.14, "H5": 0.59, "H6": 0.59, "H7": 0.08, "H8": 0.63, "H9": 0.06, "H10": 0.08, "H11": 0.08, "H12": 0.62, "H13": 0.08, "C1": -0.03, "C2": -0.03, "C3": 1.01, "C4": -0.06, "C5": -0.02, "C6": -0.04, "C7": -0.03, "C8": -0.03, "C9": 1.71, "C10": -0.04, "C11": -0.02, "C12": -0.02, "C13": 1.7, "C14": -0.03, "C15": -0.03, "O1": -1.28, "O2": -1.26, "O3": -1.2, "O4": -1.22, "O5": -1.24, "O6": -1.25, "O7": -1.23, "O8": -1.26}, "mean_basin_volumes_Å3": {"Co": 9.2, "H": 4.7, "C": 10.0, "O": 15.1}}, "ground_state": {"method": "r²SCAN+rVV10", "program": "our DFT code", "energy_above_hull_meV_per_atom": 168, "magnetic_order": "ferrimagnetic", "kind_of_order_is_decided_in_this_method": false}, "notes_on_the_results": {"notes": ["The basins leave out 8% of the cell, where the density is under 0.001 electrons per bohr³.", "The remaining notes are on the crystal's structure and ground state.", "Its volume ends 5% smaller than in the measured structure from which it began. The calculation leaves out thermal and zero-point expansion.", "The magnetic order is undecided, since the lowest states are too close to rank with confidence."]}, "run_times": {"this_property": ["Our DFT code, r²SCAN+rVV10 single point with Bader charges (75 atoms, 60 k-points, spin-polarised): 8.2 min on 16 vCPUs (AMD EPYC)."]}}